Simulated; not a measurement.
{"formula": "VRu2Ir", "space_group": "Amm2", "property": "plasma frequency and Fermi velocity", "method": {"name": "r²SCAN", "program": "The DFT code and BoltzTraP2 26.3.1", "known_error": "In our tests on 28 metals, its plasma frequencies missed the measured ones by 13% in the median and were mostly too high, most of all in the magnets Fe and FeSn, at 1.7 and 2.6 times the measured."}, "notes": ["BoltzTraP2 interpolated the bands from 806 irreducible k-points. The sums over the Fermi surface are at 300 K, without spin–orbit coupling. The plasma frequency is Drude's, unscreened. All electrons are taken to have one mean free path λ, which isn't calculated. Correlations that make electrons heavier are left out.", "These are the figures of the magnetic order that is given, and can change much with that order.", "The remaining notes are on the crystal's structure and ground state.", "r²SCAN can give a metal moments that are too large, or that the real one lacks, and can choose the wrong order."], "values": {"plasma_frequency_eV": 4.41, "rms_fermi_velocity_1e5_m_per_s": 3.21, "resistivity_times_mean_free_path_1e-16_ohm_m2": 9.28, "lowest_plasma_frequency_eV": 3.88, "highest_plasma_frequency_eV": 5.24, "resistivity_times_mean_free_path_along_best_axis_1e-16_ohm_m2": 6.48, "resistivity_times_mean_free_path_along_worst_axis_1e-16_ohm_m2": 11.9, "spin_polarisation_of_current_percent": 19}, "structure": {"cell": {"a": 4.266, "b": 5.415, "c": 9.396}, "sites": [["V", "2a", 0, 0, 0], ["V", "2b", 0.5, 0, 0.3349], ["Ru", "2a", 0, 0, 0.498], ["Ru", "2b", 0.5, 0, 0.8365], ["Ru", "4d", 0, 0.2474, 0.2538], ["Ir", "4e", 0.5, 0.2483, 0.0826]], "relaxed_in": "r²SCAN", "starting_structure": "a calculated one from the Open Quantum Materials Database"}, "ground_state": {"method": "r²SCAN", "program": "dft", "energy_above_hull_meV_per_atom": 28, "magnetic_order": "ferromagnetic"}, "notes_on_the_results": {"notes": ["The plasma frequency is 5.24 eV along a, 3.98 along c and 3.88 along b, with a root mean square of 4.41.", "The resistivity times λ is 6.48 × 10⁻¹⁶ Ω m² along a, 11.8 along c and 11.9 along b, with a harmonic mean of 9.28.", "The mean plasma frequency is 3.39 eV for the majority spin and 2.81 eV for the minority spin, which add in squares. In these sums the two spins have 0.50 and 0.48 states per eV and atom, with root-mean-square velocities of 3.46 and 2.92 × 10⁵ m/s. With one relaxation time, the current's spin polarisation is 19%, in favour of the majority spin.", "The remaining notes are on the crystal's structure and ground state.", "Another structure of this formula, one from OQMD in space group P1, lies 21 meV per atom below the crystal."]}, "run_times": {"this_property": ["r²SCAN single point with band energies, 6 runs (8 atoms, 864 k-points, spin-polarised): from 12 s (bands at 125 k-points) to 55 s (bands at 403 k-points) on 16 vCPUs, summing to 3.7 min.", "BoltzTraP2, band interpolation and Boltzmann transport, 3 runs (8 atoms): from 10 s (18 bands, 125 irreducible k-points) to 12 s (20 bands, 806 irreducible k-points) on 4 vCPUs (Intel Xeon), summing to 33 s.", "Together these used 61 vCPU-minutes."]}}